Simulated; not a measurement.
{"formula": "SrSe", "space_group": "Fm-3m", "property": "the band gap as a Kohn–Sham gap plus an explicit derivative discontinuity", "method": {"name": "the GLLB-SC potential, starting from the crystal as relaxed in r²SCAN+rVV10", "program": "GPAW 26.7.0", "run_in": "GLLB-SC", "in_general": "Kuisma and colleagues' potential (2010) models exact exchange, and jumps when an electron is added. It runs self-consistently on the ground state's structure, in any antiferromagnetic order, without spin–orbit coupling. Against measured gaps (Tran and Blaha's list, 2017), at measured cells, ours err by 0.35 eV without bias for 29 common s–p semiconductors. They average 0.8 eV too high for 19 wide-gap insulators, and 0.9 too low for four copper(I) compounds. GPAW gives the levels and the discontinuity, and our own scripts find the band edges. Any check in JDFTx uses pseudopotentials from an atomic solver of our own, since it can't read GPAW's files."}, "values": {"band_gap_in_GLLB-SC_in_eV": 4.39, "excess_of_the_least_direct_gap_over_the_band_gap_in_GLLB-SC_in_eV": 0.53}, "structure": {"cell": {"a": 6.242}, "sites": [["Sr", "4a", 0, 0, 0], ["Se", "4b", 0.5, 0.5, 0.5]], "relaxed_in": "r²SCAN+rVV10", "starting_structure": "a measured one from the Crystallography Open Database"}, "notes_on_the_results": {"notes": ["Band gap in GLLB-SC, by GPAW, on the structure that r²SCAN+rVV10 gave: 4.39 eV, indirect, from Γ to X. The least direct gap is 4.92 eV, at X.", "The Kohn–Sham levels lie 2.95 eV apart, and the derivative discontinuity raises the empty ones by 1.44 eV.", "Band gap in r²SCAN+rVV10 itself, by our DFT code in the ground state: 2.59 eV, indirect, from Γ to X."]}, "run_times": {"this_calculation": ["GPAW, GLLB-SC ground state and band-edge search (2 atoms, 5×5×5 k-mesh): 14 s on 16 vCPUs (AMD EPYC)."]}}